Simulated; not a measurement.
{"formula": "CsCuO", "space_group": "Cmcm", "property": "infrared spectrum", "method": {"name": "r²SCAN+rVV10, from the harmonic vibrations at Γ and the Born charges, with the response to a field in r²SCAN", "program": "dft", "known_error": "In our tests of r²SCAN on 200 measured infrared and Raman lines of 41 crystals, half of the frequencies were within 1.6% and nine in ten within 7%, soft ones worst, but no intensity was compared with a measurement."}, "notes": ["By symmetry, the optical modes are 2Ag + 2B1g + 2B3g, seen in Raman spectra alone; 3B1u + 3B2u + 2B3u, seen in infrared spectra alone; and Au, seen in neither.", "Only a few kinds of bond are examined in naming a mode's motion, so it may also stretch others.", "The lines are at their harmonic, transverse frequencies. Stability away from Γ wasn't calculated. Intensities are areas, averaged over directions and for a mole of the formula as it's written. A relative one has the largest as 100, and is null where symmetry forbids the line. Brackets give the direction of the field that is absorbed. Only the main shares of the kinetic energy are given.", "The remaining notes are on the crystal's structure and ground state.", "r²SCAN+rVV10 puts Cu's and Ag's filled d levels too high, so such a compound's gap is typically 0.8 to 1.5 eV too narrow, and can close."], "values": {"infrared_active_lines": 8, "strongest_line_cm-1": 571, "its_intensity_km_per_mol": 286, "total_intensity_km_per_mol": 588, "highest_polar_longitudinal_frequency_cm-1": 657, "lines": [{"frequency_cm-1": 44, "symmetry": "B1u (∥ c)", "relative_intensity": 9, "raman_active": false, "kinetic_energy": "Cu 50%, Cs 37%"}, {"frequency_cm-1": 50, "symmetry": "B3g", "relative_intensity": null, "raman_active": true, "kinetic_energy": "Cs 100%"}, {"frequency_cm-1": 68, "symmetry": "Ag", "relative_intensity": null, "raman_active": true, "kinetic_energy": "Cs 100%"}, {"frequency_cm-1": 72, "symmetry": "B1g", "relative_intensity": null, "raman_active": true, "kinetic_energy": "Cs 89%"}, {"frequency_cm-1": 97, "symmetry": "B3u (∥ a)", "relative_intensity": 12, "raman_active": false, "kinetic_energy": "Cu 58%, Cs 37%"}, {"frequency_cm-1": 98, "symmetry": "B2u (∥ b)", "relative_intensity": 11, "raman_active": false, "kinetic_energy": "Cu 50%, Cs 37%"}, {"frequency_cm-1": 120, "symmetry": "Au", "relative_intensity": null, "raman_active": false, "kinetic_energy": "Cu 100%"}, {"frequency_cm-1": 152, "symmetry": "B1g", "relative_intensity": null, "raman_active": true, "kinetic_energy": "O 89%"}, {"frequency_cm-1": 158, "symmetry": "B1u (∥ c)", "relative_intensity": 0, "raman_active": false, "kinetic_energy": "Cu 90%"}, {"frequency_cm-1": 250, "symmetry": "B2u (∥ b)", "relative_intensity": 1, "raman_active": false, "kinetic_energy": "Cu 88%"}, {"frequency_cm-1": 267, "symmetry": "B3u (∥ a)", "relative_intensity": 19, "raman_active": false, "kinetic_energy": "O 87%"}, {"frequency_cm-1": 491, "symmetry": "B3g", "relative_intensity": null, "raman_active": true, "kinetic_energy": "O 100%", "motion": "stretches Cu–O"}, {"frequency_cm-1": 556, "symmetry": "Ag", "relative_intensity": null, "raman_active": true, "kinetic_energy": "O 100%", "motion": "stretches Cu–O"}, {"frequency_cm-1": 571, "symmetry": "B1u (∥ c)", "relative_intensity": 100, "raman_active": false, "kinetic_energy": "O 69%, Cu 31%", "motion": "stretches Cu–O"}, {"frequency_cm-1": 633, "symmetry": "B2u (∥ b)", "relative_intensity": 53, "raman_active": false, "kinetic_energy": "O 67%, Cu 33%", "motion": "stretches Cu–O"}]}, "structure": {"cell": {"a": 5.958, "b": 10.303, "c": 4.925}, "sites": [["Cs", "4c", 0, 0.317, 0.25], ["Cu", "4a", 0, 0, 0], ["O", "4c", 0, 0.8709, 0.25]], "relaxed_in": "r²SCAN+rVV10", "starting_structure": "a measured one from the Crystallography Open Database"}, "ground_state": {"method": "r²SCAN+rVV10", "program": "dft", "energy_above_hull_meV_per_atom": 0, "magnetic_order": "none"}, "notes_on_the_results": {"notes": ["The Born charges, as means over directions and each element's atoms, are 1.33 for Cs, 0.26 for Cu and −1.59 for O. A line's dipole needn't follow from the mean Born charges, since their principal values run from −0.51 to 1.70 for Cu and from −2.09 to −1.04 for O."]}, "run_times": {"this_property": ["r²SCAN+rVV10 finite-difference Γ-point phonons with their ground state, 2 runs (6 atoms): 18 s (160 k-points) and 52 s (600 k-points) on 16 vCPUs (AMD EPYC).", "r²SCAN DFPT permittivity and Born charges with their ground state (6 atoms, 160 k-points, further k-points of its own for the field's response): 12 s on 16 vCPUs (AMD EPYC).", "Together these used 22 vCPU-minutes."]}}